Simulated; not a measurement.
{"formula": "BaS", "space_group": "Fm-3m", "property": "the volume at which its energy is least, and the bulk modulus", "method": {"name": "AFQMC on the volume, starting from the crystal as relaxed in r²SCAN+rVV10", "program": "Our DFT code; VASP 6.6.1", "by_quantity": ["bulk modulus: AFQMC, under hydrostatic pressure; in a supercell of 8 atoms, carried to the infinite crystal by the RPA", "volume: AFQMC; in a supercell of 8 atoms, carried to the infinite crystal by the RPA"], "in_general": "Auxiliary-field quantum Monte Carlo (AFQMC), without a constraint, in a supercell of up to 168 electrons, carried to the infinite crystal by Hartree–Fock and the random-phase approximation (RPA). It takes three volumes, without vibrations. For twelve simple crystals its volumes lay 0.9% above the measurements in Goldzak et al. (2022) on average, and r²SCAN's 1.2%. Its bulk moduli missed by 2% (at most 8%), and r²SCAN's by 3%. Our DFT code does the random walk, with harder atomic datasets than a ground state's, at their own cutoff. VASP gives Hartree–Fock and the RPA. Our own scripts choose the supercells, extrapolate in the basis and the k-mesh, and add the parts.", "caveats": ["Our DFT code calculated the energy by auxiliary-field quantum Monte Carlo (AFQMC) at 29.54, 32.65 and 36.08 Å³ per atom, in a supercell of 8 atoms at one k-point, with a basis made from PBEsol's orbitals. VASP carried it to the infinite crystal by the random-phase approximation (RPA) on Hartree–Fock orbitals.", "The errors are judged from the walk's noise, and from our tests on other crystals against measurements and in larger supercells."]}, "notes": ["Our DFT code calculated the energy by auxiliary-field quantum Monte Carlo (AFQMC) at 29.54, 32.65 and 36.08 Å³ per atom, in a supercell of 8 atoms at one k-point, with a basis made from PBEsol's orbitals. VASP carried it to the infinite crystal by the random-phase approximation (RPA) on Hartree–Fock orbitals.", "The errors are judged from the walk's noise, and from our tests on other crystals against measurements and in larger supercells. The curve's shape is r²SCAN+rVV10's: the volume takes only its slope from AFQMC, and the bulk modulus its curvature too."], "values": {"volume_by_AFQMC_in_Å³_per_atom": 32.46, "correction_by_AFQMC_to_the_volume_in_%": -0.6, "bulk_modulus_by_AFQMC_in_GPa": 46}, "structure": {"cell": {"a": 6.392}, "sites": [["Ba", "4a", 0, 0, 0], ["S", "4b", 0.5, 0.5, 0.5]], "relaxed_in": "r²SCAN+rVV10", "starting_structure": "a measured one from the Crystallography Open Database"}, "notes_on_the_results": {"notes": ["Volume by AFQMC: 32.46 ± 0.35 Å³ per atom, with the atoms at rest, which is 0.6% smaller than r²SCAN+rVV10's 32.65. That makes a = 6.380 ± 0.023 Å. The difference is no more than the error, so it doesn't settle which volume is the larger.", "Bulk modulus by AFQMC: 46 ± 4 GPa, at that volume. On the same path r²SCAN+rVV10 gives 46 GPa, at its own volume.", "From the smallest volume to the largest, AFQMC's energy changes by 3 meV per atom, and r²SCAN+rVV10's by −7. Of AFQMC's, Hartree–Fock gives −218, the RPA's correlation 204 and the walk 17.", "Found in the same way, and set against r²SCAN+rVV10's, the volume with Hartree–Fock alone is far over 5% larger, and with the RPA on Hartree–Fock orbitals it is about the same."], "on_the_method": {"uncertainty_of_the_calculation": {"bulk modulus": "4.0 GPa", "volume": "0.35 Å³ per atom"}}}, "run_times": {"this_calculation": ["Our DFT code, PBEsol ground state (2 atoms, 4×4×4 k-mesh): 1 s on 4 vCPUs (AMD EPYC).", "Our DFT code, r²SCAN+rVV10 relaxation in a fixed cell, 3 runs (2 atoms, 8×8×8 k-mesh, 1 step): 4 to 14 s each on 4 vCPUs (Intel Xeon), summing to 29 s.", "Our DFT code, free-projection AFQMC energy with its PBEsol orbitals, 3 runs (8 atoms, 1 k-point, 56 correlated electrons, 182 orbitals): from 4.6 min (statistical error of 0.8 meV per atom) to 6.3 min (statistical error of 0.9 meV per atom) on 32 vCPUs (AMD EPYC), summing to 16 min."]}}